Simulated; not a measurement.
{"formula": "CaMg7Si8O24", "space_group": "P1", "property": "relaxed structure and formation energy", "method": {"name": "r²SCAN", "program": "dft", "known_error": "On oxides and halides in our tests, it missed measured formation enthalpies by 0.07 eV per atom and volumes by 1% on average. Its competing phases and elements may have used one too. Put on one zero, their energies agreed within 0.13 meV per atom in nine of ten, but about one magnetic run in fifty ended in another state."}, "notes": ["A learned potential took the relaxation's first steps, and DFT finished it. No distortion of lower symmetry was looked for, except any that an order of spins or orbitals brings, so the crystal may be unstable against one.", "The hull is built from a list of measured and predicted phases of these elements, in the same method. Most of those were relaxed by a learned potential and then loosely by DFT, which in a few left the potential's cell as it was.", "A label such as Mg1 counts that element's sites, in the structure's order.", "The formation energy is relative to fcc Ca, hcp Mg, diamond Si and O₂ molecules.", "Our list of phases has no other structure of this formula, so none was compared.", "The relaxed crystal is itself among the listed phases, one from the Materials Project.", "The gap in r²SCAN is typically 20 to 30% too narrow, by our tests."], "structure": {"cell": {"a": 5.233, "b": 8.861, "c": 9.451, "alpha": 89.68, "beta": 76.83, "gamma": 89.92}, "sites": [["Ca", "1a", -0.0006, 0.0016, -0.0025], ["Mg", "1a", 0.4361, 0.4761, 0.5145], ["Mg", "1a", 0.4447, 0.1156, 0.5124], ["Mg", "1a", 0.4901, 0.8053, 0.0118], ["Mg", "1a", 0.4939, 0.4549, 0.0145], ["Mg", "1a", 0.9409, 0.9511, 0.5115], ["Mg", "1a", 0.943, 0.3112, 0.5122], ["Mg", "1a", 0.9936, 0.6188, 0.0101], ["Si", "1a", 0.1603, 0.3033, 0.81], ["Si", "1a", 0.2168, 0.6239, 0.3068], ["Si", "1a", 0.2393, 0.1243, 0.2232], ["Si", "1a", 0.2845, 0.7949, 0.7095], ["Si", "1a", 0.6565, 0.1192, 0.8031], ["Si", "1a", 0.7166, 0.8035, 0.3048], ["Si", "1a", 0.7339, 0.3099, 0.221], ["Si", "1a", 0.782, 0.6218, 0.7103], ["O", "1a", 0.1035, 0.6594, 0.6563], ["O", "1a", 0.164, 0.1251, 0.3983], ["O", "1a", 0.1725, 0.4632, 0.3845], ["O", "1a", 0.2143, 0.792, 0.8852], ["O", "1a", 0.2147, 0.4477, 0.8981], ["O", "1a", 0.2169, 0.9459, 0.6309], ["O", "1a", 0.2245, 0.308, 0.6347], ["O", "1a", 0.2786, 0.6239, 0.1312], ["O", "1a", 0.2827, 0.9639, 0.1473], ["O", "1a", 0.3464, 0.17, 0.8596], ["O", "1a", 0.4705, 0.6863, 0.3697], ["O", "1a", 0.4909, 0.2362, 0.1569], ["O", "1a", 0.6043, 0.757, 0.6538], ["O", "1a", 0.6582, 0.3071, 0.396], ["O", "1a", 0.6757, 0.9645, 0.3821], ["O", "1a", 0.6894, 0.9613, 0.8757], ["O", "1a", 0.711, 0.6171, 0.8868], ["O", "1a", 0.7145, 0.4734, 0.631], ["O", "1a", 0.7303, 0.1243, 0.6279], ["O", "1a", 0.7636, 0.4683, 0.1392], ["O", "1a", 0.7765, 0.7982, 0.1299], ["O", "1a", 0.852, 0.2402, 0.8656], ["O", "1a", 0.9718, 0.7416, 0.3679], ["O", "1a", 0.9939, 0.2027, 0.1638]], "relaxed_in": "r²SCAN", "before_relaxation": {"source": "a calculated one from the Materials Project", "space_group": "P1", "cell": {"a": 5.299, "b": 8.983, "c": 9.55, "alpha": 89.69, "beta": 76.91, "gamma": 89.9}, "sites": [["Ca", "1a", 0, 0, 0], ["Mg", "1a", 0.4428, 0.4745, 0.5125], ["Mg", "1a", 0.4493, 0.1143, 0.512], ["Mg", "1a", 0.4908, 0.8057, 0.0116], ["Mg", "1a", 0.4975, 0.4544, 0.0108], ["Mg", "1a", 0.9429, 0.9514, 0.513], ["Mg", "1a", 0.9482, 0.3117, 0.5118], ["Mg", "1a", 0.9936, 0.6167, 0.0101], ["Si", "1a", 0.1607, 0.3055, 0.8086], ["Si", "1a", 0.2127, 0.6217, 0.305], ["Si", "1a", 0.2383, 0.1221, 0.2246], ["Si", "1a", 0.2833, 0.7976, 0.711], ["Si", "1a", 0.6555, 0.1235, 0.8043], ["Si", "1a", 0.7115, 0.8022, 0.3042], ["Si", "1a", 0.7328, 0.307, 0.2204], ["Si", "1a", 0.7811, 0.6238, 0.7108], ["O", "1a", 0.098, 0.6661, 0.6576], ["O", "1a", 0.1651, 0.1239, 0.3997], ["O", "1a", 0.1794, 0.4618, 0.3845], ["O", "1a", 0.2151, 0.7942, 0.8865], ["O", "1a", 0.2185, 0.45, 0.8947], ["O", "1a", 0.2202, 0.9485, 0.6314], ["O", "1a", 0.2302, 0.308, 0.6333], ["O", "1a", 0.2773, 0.6202, 0.1296], ["O", "1a", 0.2829, 0.9619, 0.15], ["O", "1a", 0.3445, 0.1727, 0.8604], ["O", "1a", 0.4594, 0.6908, 0.3687], ["O", "1a", 0.4885, 0.2336, 0.1583], ["O", "1a", 0.6008, 0.7576, 0.6557], ["O", "1a", 0.6625, 0.306, 0.3956], ["O", "1a", 0.6807, 0.9622, 0.3834], ["O", "1a", 0.6879, 0.9679, 0.8805], ["O", "1a", 0.7115, 0.6178, 0.8869], ["O", "1a", 0.7201, 0.4757, 0.6289], ["O", "1a", 0.7322, 0.1243, 0.6291], ["O", "1a", 0.7634, 0.4637, 0.1366], ["O", "1a", 0.7738, 0.7969, 0.1295], ["O", "1a", 0.849, 0.2484, 0.8633], ["O", "1a", 0.9612, 0.733, 0.3659], ["O", "1a", 0.9919, 0.199, 0.165]]}}, "values": {"formation_energy_eV_per_atom": -3.089, "energy_above_hull_meV_per_atom": 11, "cohesive_energy_eV_per_atom": 6.08, "band_gap_eV": 5.65, "gap_is_direct": true, "least_direct_gap_eV": 5.65, "density_g_per_cm3": 3.19, "volume_Å3_per_atom": 10.67, "magnetic_order": "none", "dimensions_of_bonding": 3, "is_polar": true, "nearest_neighbours_Å": {"Si–O": 1.58, "Mg–O": 2.01, "Ca–O": 2.22}, "neighbours": {"Ca": "7 O at 2.22 to 2.65 Å", "Mg1": "6 O at 2.02 to 2.53 Å [MgO₆ octahedron, uneven bonds, angles 70 to 111°]", "Mg2, Mg3, Mg6 and Mg7": "6 O at 2.01 to 2.23 Å [MgO₆ octahedron, uneven bonds, angles 79 to 98°]", "Mg4": "6 O (4 at 2.02 to 2.04, 1 at 2.35 and 1 at 2.82 Å) [1 more O at 3.11 Å]", "Mg5": "6 O (5 at 2.03 to 2.29 and 1 at 2.60 Å) [MgO₆ octahedron, uneven bonds, angles 70 to 111°]", "Si1, Si2, Si3, Si4, Si5, Si6, Si7 and Si8": "4 O at 1.58 to 1.68 Å [SiO₄ tetrahedron, angles 99 to 120°]", "O1, O11, O12 and O23": "2 Si at 1.65 to 1.68 Å (130 to 135° apart) and 1 Mg at 2.29 to 2.53 Å", "O2, O7, O8, O14, O17 and O19": "1 Si at 1.61 to 1.62 Å and 3 Mg at 2.01 to 2.23 Å", "O3, O5, O6, O15, O18 and O20": "1 Si at 1.59 to 1.60 Å and 2 Mg at 2.01 to 2.08 Å", "O4 and O21": "1 Si at 1.61 to 1.62 Å, 2 Mg at 2.06 to 2.13 Å and 1 Ca at 2.30 to 2.34 Å", "O9 and O16": "1 Si at 1.58 to 1.59 Å, 1 Mg at 2.01 to 2.04 Å and 1 Ca at 2.22 to 2.29 Å", "O10 and O24": "2 Si at 1.65 to 1.66 Å (134 to 141° apart) and 1 Ca at 2.38 to 2.48 Å", "O13": "2 Si at 1.67 Å (129° apart) and 1 Mg at 2.60 Å", "O22": "2 Si at 1.67 and 1.68 Å (136° apart), 1 Ca at 2.65 Å and 1 Mg at 2.82 Å"}, "shortest_distances_of_other_pairs_Å": {"Mg–Si": 2.81, "Ca–Si": 2.93, "Mg–Mg": 2.97, "Si–Si": 3.02, "Ca–Mg": 3.13}, "lowest_mixture_of_other_formulas": [{"formula": "MgSiO3", "space_group": "P2_1/c", "share_of_atoms": 0.75, "formation_energy_eV_per_atom": -3.069, "structure_is_from": "the Materials Project"}, {"formula": "CaMgSi2O6", "space_group": "C2/c", "share_of_atoms": 0.25, "formation_energy_eV_per_atom": -3.194, "structure_is_from": "the Materials Project"}], "energy_above_that_mixture_meV_per_atom": 11}, "notes_on_the_results": {"notes": ["Through its 7 O, Ca shares edges with 3 Mg and 3 Si, and corners with 1 Mg and 4 Si. Through its 6 O, each Mg shares edges with 0 to 2 Ca, 3 to 5 Mg and 0 to 1 Si, and corners with 0 to 1 Ca and 6 Si. Through its 4 O, each Si shares edges with 0 to 1 Ca and 0 to 1 Mg, and corners with 0 to 1 Ca, 4 to 7 Mg and 2 Si (Si–O–Si 129 to 141°).", "No moments survive from a start with parallel spins.", "The band gap is direct, at Γ."]}, "run_times": {"relaxation_and_ground_state": ["The learned potential PET-MAD, first guess at the structure, which DFT may not use (40 atoms): 27 s on 4 vCPUs (AMD EPYC).", "r²SCAN single point, 2 runs (40 atoms): 39 s (24 k-points, spin-polarised) and 2.2 min (96 k-points) on 4 vCPUs.", "r²SCAN relaxation (40 atoms, 24 k-points, 5 steps): 33 s on 4 vCPUs (AMD EPYC 9R45).", "r²SCAN single point with band energies (40 atoms, 24 k-points, bands at 68 k-points): 28 s on 16 vCPUs (AMD EPYC).", "r²SCAN single point with band energies (40 atoms, 24 k-points, bands at 7 k-points): 64 s on 4 vCPUs (Intel Xeon Platinum 8488C).", "Together these used 27 vCPU-minutes."]}}